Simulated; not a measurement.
{"material": "amorphous Be₀.₅Si₀.₅O₁.₀₉N₀.₂₇ on Ge", "family": "amorphous insulators on silicon, germanium and other cubic channels", "design": {"channel": "Ge", "host": "Si", "guest": "Be", "share": 0.5, "nitrogen": 0.2}, "what": "band alignment of amorphous Be₀.₅Si₀.₅O₁.₀₉N₀.₂₇ and Ge(001), as the mean of 10 stacks", "method": "A stack is periodic, with two abrupt interfaces on Ge(001), and has no native oxide, interlayer, hydrogen or fixed charge. The insulator has just enough extra anions to take the electrons of the faces' cut bonds. The insulator was melted and quenched between the faces by the learned potential PET-MAD, with every mass set to 25 u, under restraints that keep the channel whole, its back bonds free of anions, the anions apart and the film unpolarised. Then r²SCAN relaxed it for up to about eight steps at one k-point, with the channel's inner planes held, and lined up the two sides by the potentials at their atoms. The insulator's edges are medians over 6 cells of the glass alone, which PET-MAD quenched and r²SCAN relaxed. They are from PBE0 with 1/ε∞ of exact exchange, in one snapshot of PET-MAD's zero-point and 300 K vibrations. The channel's edges are HSE06's at r²SCAN's lattice, with the valence edge raised as spin–orbit coupling raises r²SCAN's. The code is our DFT code, but for the channel's lattice and spin–orbit shift and the glass's ε∞, which are VASP's. The optical permittivity is from r²SCAN in VASP.", "check_against_measurements": {"summary": "This method failed its check, against internal photoemission from one group on 12 channels and photoemission from seven groups on silicon. Between channels, a change in the insulator's conduction edge over the channel's valence edge was 0.68 eV off (root mean square), where 0.5 was allowed and predicting no change gives 0.70. A change of insulator was 0.69 eV off for electrons, against 0.64, and 0.87 for holes, against 0.92. Without silica, both were about twice as far off as predicting no change. Against internal photoemission, the conduction edges of insulators other than silica lay 0.5 eV too low on silicon, on average, and 0.5 eV too high on germanium. Barriers for holes were 0.7 eV too high on average, and Al₂O₃'s and HfO₂'s on silicon 0.9 to 2.3 eV too high. Nine of the alloy channels weren't compared, SiGe among them. The channel's gap, which the barrier for electrons subtracts, is unchecked, as are the density, the permittivity and the bonds.", "properties": {}}, "caveats": ["The potential feels no long-range field, and it sets where the ions near the interface end up, and so the interface's dipole. Melting eight pairs again in r²SCAN moved their mean barriers by up to 0.7 eV, and the standard errors leave that out.", "A stack has a gap if r²SCAN gives it over 0.3 eV at its one k-point. The others are averaged in, and the mean is unsound if they are the majority.", "By our own rule, a cell is partly crystallised if its cations' strongest Bragg peak is over half a perfect crystal's. Glassy ones have 0.15 to 0.4 of it, and some lie between.", "The hybrid's gaps of these glasses can miss those of real films by about 2 eV either way. Silica's is 9.9 eV against a measured 8.9 (Afanas'ev and Stesmans, 2000)."], "percent_of_stacks_with_a_gap": 30.0, "channel_gap_ev": 0.618, "values": {"electron_barrier_ev": null, "hole_barrier_ev": null, "insulator_gap_ev": 7.398, "density_g_cm3": 2.366, "optical_permittivity": 2.595}, "standard_errors_of_sampling": {"electron_barrier_ev": 0.183, "hole_barrier_ev": 0.16, "insulator_gap_ev": 0.107, "density_g_cm3": 0.045, "optical_permittivity": 0.038}, "standard_deviation_between_stacks_ev": 0.5, "with_the_glass_edges_from": {"r2scan": {"electron_barrier_ev": null, "hole_barrier_ev": null}, "hse06": {"electron_barrier_ev": null, "hole_barrier_ev": null}, "dielectric_dependent_pbe0_at_rest": {"electron_barrier_ev": null, "hole_barrier_ev": null}}, "partly_crystallised_but_counted_with_the_rest": {"stacks": "0 of 10", "cells_of_the_glass": "0 of 6"}, "definitions": "The barrier for holes is the channel's valence edge less the insulator's, and that for electrons is the insulator's conduction edge less the channel's. By our own rule, the glass's valence edge passes over one filled level for every 20 anions, which in oxides usually puts it 0.2 to 0.7 eV under the highest, and with nitrogen can put it further. Its conduction edge passes over up to as many empty levels that are spread over fewer than ten atoms.", "notes_on_the_results": {"why_null": "Most of this design's stacks have no gap, so charge can cross their interfaces and pin the line-up. The mean barriers are left null, as are those of each stack with no gap."}, "run_times": ["r²SCAN and HSE06 on the channel's crystal in our DFT code (8 atoms): 44 s on 16 vCPUs (Intel Xeon).", "melt, quench and vibrations of the glass with PET-MAD, 6 runs (132 atoms): 3,693 to 4,147 s each on 4 vCPUs (AMD EPYC).", "r²SCAN relaxation of the glass in our DFT code, 6 runs (132 atoms): 195 to 330 s each on 16 vCPUs (AMD EPYC, Intel Xeon).", "levels of the glass in our DFT code, once with HSE06 and twice with dielectric-dependent PBE0, 6 runs (132 atoms): 140 to 276 s each on 16 vCPUs (AMD EPYC, Intel Xeon).", "melt and quench of the insulator on the channel with PET-MAD, 10 runs (268 atoms): 1,279 to 1,551 s each on 16 vCPUs (AMD EPYC).", "r²SCAN relaxation of the stack in our DFT code, 10 runs (268 atoms): 266 to 785 s each on 16 vCPUs (AMD EPYC, Intel Xeon)."]}